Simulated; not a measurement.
{"formula": "TiPdP", "space_group": "Pnma", "property": "Bader charges", "method": {"name": "r²SCAN, with Bader's analysis of the density", "program": "our DFT code", "known_error": "In our tests on over 100 crystals, our DFT code's and VASP's mean charges of an element differed by 0.01 e in the median, and by about 0.3 e at most, in perchlorates, where our DFT code's match a calculation with all the electrons."}, "notes": ["A Bader charge is not an oxidation state: in a salt it's usually smaller, and in an alloy it also counts how the atoms share the space.", "Our own script averages the atoms' charges, and gives any maximum of the density on a bond between two like atoms of a non-metal or metalloid to those atoms.", "Electrons between the atoms, as in an electride, count as an atom's unless the density has a maximum there.", "The remaining notes are on the crystal's structure and ground state.", "r²SCAN can give a metal moments that are too large, or that the real one lacks, and can choose the wrong order."], "caution": "The crystal's structure or ground state is in some doubt; see the notes after the results.", "values": {"mean_charges_e": {"Ti": 1.45, "Pd": -0.44, "P": -1.01}, "mean_basin_volumes_Å3": {"Ti": 10.2, "Pd": 16.1, "P": 16.8}}, "structure": {"cell": {"a": 6.268, "b": 3.743, "c": 7.351}, "sites": [["Ti", "4c", 0.0333, 0.25, 0.1701], ["Pd", "4c", 0.1445, 0.25, 0.5647], ["P", "4c", 0.2452, 0.25, 0.8747]], "relaxed_in": "r²SCAN", "starting_structure": "a calculated one from the Alexandria database"}, "ground_state": {"method": "r²SCAN", "program": "our DFT code", "energy_above_hull_meV_per_atom": 12, "magnetic_order": "ferromagnetic", "kind_of_order_is_decided_in_this_method": false}, "notes_on_the_results": {"notes": ["The remaining notes are on the crystal's structure and ground state.", "The magnetic order is undecided, since the lowest states are too close to rank with confidence."]}, "run_times": {"this_property": ["Our DFT code, r²SCAN single point with Bader charges (12 atoms, 528 k-points, spin-polarised): 51 s on 16 vCPUs (AMD EPYC)."]}}